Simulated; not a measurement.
{"formula": "WFePd14", "space_group": "P4/mmm", "property": "Bader charges", "method": {"name": "r²SCAN, with Bader's analysis of the density", "program": "our DFT code", "known_error": "In our tests on over 100 crystals, our DFT code's and VASP's mean charges of an element differed by 0.01 e in the median, and by about 0.3 e at most, in perchlorates, where our DFT code's match a calculation with all the electrons."}, "notes": ["Sites are numbered by element in the order of the structure's list, and are given only where an element's atoms differ by 0.05 e or more.", "A Bader charge is not an oxidation state: in a salt it's usually smaller, and in an alloy it also counts how the atoms share the space.", "Our own script averages the atoms' charges, and gives any maximum of the density on a bond between two like atoms of a non-metal or metalloid to those atoms.", "Electrons between the atoms, as in an electride, count as an atom's unless the density has a maximum there.", "The values leave out spin–orbit coupling.", "The remaining notes are on the crystal's structure and ground state.", "r²SCAN puts the magnetic metals Cr, Fe and Co too low in energy beside many of their compounds, so one that has been made can seem unstable, most of all where that element is among its competing phases.", "r²SCAN can give a metal moments that are too large, or that the real one lacks, and can choose the wrong order."], "caution": "The crystal's structure or ground state is in some doubt; see the notes after the results.", "values": {"mean_charges_e": {"W": 1.22, "Fe": 0.89, "Pd": -0.15}, "charges_of_unlike_sites_e": {"Pd1": -0.03, "Pd2": -0.11, "Pd3": -0.06, "Pd4": -0.24, "Pd5": -0.17}, "mean_basin_volumes_Å3": {"W": 13.5, "Fe": 10.6, "Pd": 15.2}}, "structure": {"cell": {"a": 5.535, "c": 7.723}, "sites": [["W", "1a", 0, 0, 0], ["Fe", "1c", 0.5, 0.5, 0], ["Pd", "1b", 0, 0, 0.5], ["Pd", "1d", 0.5, 0.5, 0.5], ["Pd", "2e", 0, 0.5, 0.5], ["Pd", "2f", 0, 0.5, 0], ["Pd", "8r", 0.249, 0.249, 0.24]], "relaxed_in": "r²SCAN", "starting_structure": "a calculated one from the Alexandria database"}, "ground_state": {"method": "r²SCAN", "program": "our DFT code", "energy_above_hull_meV_per_atom": 31, "magnetic_order": "ferromagnetic", "kind_of_order_is_decided_in_this_method": false}, "notes_on_the_results": {"notes": ["The remaining notes are on the crystal's structure and ground state.", "The magnetic order is undecided, since the lowest states are too close to rank with confidence."]}, "run_times": {"this_property": ["Our DFT code, r²SCAN single point with Bader charges (16 atoms, 864 k-points, spin-polarised): 90 s on 16 vCPUs (Intel Xeon)."]}}